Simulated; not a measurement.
{"formula": "Ta2TeSe2", "space_group": "P2_1/m", "property": "band gap", "method": {"name": "HSE06, without phonons or spin–orbit coupling, but for the values that name the coupling", "program": "dft", "known_error": "In our tests HSE06 closed several narrow gaps, of up to 0.3 eV, and an optical one of 0.75 eV. A zero can also be false where the real crystal has a lower symmetry."}, "notes": ["The calculation keeps the crystal's symmetry, so it could miss a gap that needs orbitals or charges to order, or atoms to pair."], "values": {"band_gap_eV": 0.0, "band_gap_with_spin_orbit_eV": 0.0}, "structure": {"cell": {"a": 6.721, "b": 3.548, "c": 9.533, "beta": 104.99}, "sites": [["Ta", "2e", 0.1138, 0.25, 0.1256], ["Ta", "2e", 0.335, 0.25, 0.508], ["Te", "2e", 0.9813, 0.25, 0.6608], ["Se", "2e", 0.5119, 0.25, 0.2974], ["Se", "2e", 0.7291, 0.25, 0.0068]], "relaxed_in": "r²SCAN", "starting_structure": "a calculated one, made by putting other elements into a structure from the Materials Project or the Crystallography Open Database and relaxing it with the learned potential PET-OMat"}, "ground_state": {"method": "r²SCAN", "program": "dft", "energy_above_hull_meV_per_atom": 13, "band_gap_eV": 0.0, "band_gap_with_spin_orbit_eV": 0.0, "magnetic_order": "none"}, "notes_on_the_results": {"notes": ["When HSE06 is made self-consistent with spin–orbit coupling, there is still no gap."]}, "run_times": {"this_property": ["HSE06 single point with band energies (10 atoms, 70 k-points, bands at 14 k-points): 36 s on 16 vCPUs (AMD EPYC).", "HSE06 single point (10 atoms, 70 k-points): 25 s on 16 vCPUs (AMD EPYC).", "r²SCAN+SOC single point with band energies (10 atoms, 120 k-points, with a search for the band edges over many further k-points): 32 s on 16 vCPUs (AMD EPYC).", "HSE06+SOC single point with band energies (10 atoms, 70 k-points, bands at 4 k-points): 3.8 min on 32 vCPUs (AMD EPYC).", "Together these used 2.4 vCPU-hours."]}}